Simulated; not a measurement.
{"formula": "BaMgGa2Si", "space_group": "Imm2", "property": "relaxed structure and formation energy", "method": {"name": "r²SCAN", "program": "dft", "known_error": "On alloys and other crystals with few anions or none in our tests, it missed measured formation enthalpies by 0.05 eV per atom and volumes by 1.5% on average. Its competing phases and elements may have used any of our builds. Put on one zero, their energies agreed within 0.13 meV per atom in nine of ten, but about one magnetic run in fifty ended in another state."}, "notes": ["A learned potential took the relaxation's first steps, and DFT finished it. No distortion of lower symmetry was looked for, except any that an order of spins or orbitals brings, so the crystal may be unstable against one.", "The hull is built from a list of measured and predicted phases of these elements, in the same method. Most of those were relaxed by a learned potential and then loosely by DFT, which in a few left the potential's cell as it was.", "The states at the Fermi level are averaged over about 0.1 eV.", "A label such as Ga1 counts that element's sites, in the structure's order.", "The formation energy is relative to bcc Ba, hcp Mg, α-Ga and diamond Si.", "Our list of phases has no other structure of this formula, so none was compared."], "structure": {"cell": {"a": 4.589, "b": 4.603, "c": 10.892}, "sites": [["Ba", "2a", 0, 0, 0], ["Mg", "2b", 0, 0.5, 0.2458], ["Ga", "2a", 0, 0, 0.381], ["Ga", "2b", 0, 0.5, 0.7494], ["Si", "2a", 0, 0, 0.6112]], "relaxed_in": "r²SCAN", "before_relaxation": {"source": "a calculated one from the Alexandria database", "space_group": "Imm2", "cell": {"a": 4.61, "b": 4.63, "c": 11.039}, "sites": [["Ba", "2a", 0, 0, 0], ["Mg", "2b", 0, 0.5, 0.2464], ["Ga", "2a", 0, 0, 0.3818], ["Ga", "2b", 0, 0.5, 0.7477], ["Si", "2a", 0, 0, 0.612]]}}, "values": {"formation_energy_eV_per_atom": -0.4, "energy_above_hull_meV_per_atom": 56, "cohesive_energy_eV_per_atom": 3.22, "band_gap_eV": 0.0, "states_at_fermi_level_per_eV_per_atom": 0.2, "unenhanced_sommerfeld_coefficient_mJ_per_K2_per_mol_of_atoms": 0.48, "density_g_per_cm3": 4.75, "volume_Å3_per_atom": 23.01, "magnetic_order": "none", "dimensions_of_bonding": 3, "is_polar": true, "nearest_neighbours_Å": {"Ga–Si": 2.51, "Ga–Ga": 2.71, "Mg–Si": 2.72, "Ba–Si": 3.47}, "neighbours": {"Ba": "4 Si at 3.47 Å, 8 Ga (4 at 3.50, 2 at 3.56 and 2 at 3.57 Å) and 4 Mg (2 at 3.53 and 2 at 3.60 Å)", "Mg": "2 Si at 2.72 Å, 6 Ga (2 at 2.73 and 4 at 3.25 Å) and 4 Ba (2 at 3.53 and 2 at 3.60 Å)", "Ga1": "1 Si at 2.51 Å, 2 Ga at 2.71 Å, 2 Mg at 2.73 Å and 4 Ba at 3.50 Å", "Ga2": "2 Ga at 2.71 Å, 2 Si at 2.75 Å, 4 Mg at 3.25 Å and 4 Ba (2 at 3.56 and 2 at 3.57 Å) [distorted cuboctahedron]", "Si": "3 Ga (1 at 2.51 and 2 at 2.75 Å), 2 Mg at 2.72 Å and 4 Ba at 3.47 Å"}, "lowest_mixture_of_other_formulas": [{"formula": "BaMg4Si3", "space_group": "P4/mmm", "share_of_atoms": 0.4, "formation_energy_eV_per_atom": -0.339, "structure_is_from": "the Materials Project"}, {"formula": "BaGa4", "space_group": "I4/mmm", "share_of_atoms": 0.375, "formation_energy_eV_per_atom": -0.509, "structure_is_from": "the Materials Project"}, {"formula": "Ba4Ga5Si3", "space_group": "Fmm2", "share_of_atoms": 0.15, "formation_energy_eV_per_atom": -0.572, "structure_is_from": "our own calculations"}, {"formula": "Ba2Ga3Si", "space_group": "Fmmm", "share_of_atoms": 0.075, "formation_energy_eV_per_atom": -0.585, "structure_is_from": "OQMD"}], "energy_above_that_mixture_meV_per_atom": 56}, "notes_on_the_results": {"notes": ["No moments survive from a start with parallel spins.", "Its electrons could fill whole bands, but these overlap the next by at least 0.72 eV."]}, "run_times": {"relaxation_and_ground_state": ["The learned potential PET-MAD, first guess at the structure, which DFT may not use (5 atoms): 12 s on 4 vCPUs (AMD EPYC).", "r²SCAN single point, 4 runs (5 atoms): from 6 s (288 k-points, light settings) to 21 s (864 k-points) on 4 vCPUs (AMD EPYC), summing to 47 s.", "r²SCAN relaxation (5 atoms, 320 k-points, 6 steps): 25 s on 4 vCPUs (AMD EPYC).", "r²SCAN single point with band energies, 3 runs (5 atoms, 432 k-points): from 10 s (bands at 11 k-points) to 34 s (bands at 296 k-points) on 4 vCPUs (AMD EPYC), summing to 57 s.", "r²SCAN single point with band energies (5 atoms, 432 k-points, bands at 1,027 k-points): 18 s on 16 vCPUs (AMD EPYC).", "Together these used 14 vCPU-minutes."]}}